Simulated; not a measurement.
{"formula": "Sr3LaAl8", "space_group": "P3m1", "property": "relaxed structure and formation energy", "method": {"name": "r²SCAN", "program": "dft", "known_error": "On alloys and other crystals with few anions or none in our tests, it missed measured formation enthalpies by 0.05 eV per atom and volumes by 1.5% on average. Its competing phases and elements may have used any of our builds. Put on one zero, their energies agreed within 0.13 meV per atom in nine of ten, but about one magnetic run in fifty ended in another state."}, "notes": ["A learned potential took the relaxation's first steps, and DFT finished it. No distortion of lower symmetry was looked for, except any that an order of spins or orbitals brings, so the crystal may be unstable against one.", "The hull is built from a list of measured and predicted phases of these elements, in the same method. Most of those were relaxed by a learned potential and then loosely by DFT, which in a few left the potential's cell as it was.", "The states at the Fermi level are averaged over about 0.1 eV.", "A label such as Sr1 counts that element's sites, in the structure's order.", "The formation energy is relative to fcc Sr (ferromagnetic in r²SCAN, unlike the real metal; the moments lower that metal by about 8 meV per Sr atom), double hcp La and fcc Al."], "caution": "Some of these results are doubtful; see the notes after them.", "structure": {"cell": {"a": 5.825, "c": 9.527}, "sites": [["La", "1a", 0, 0, 0], ["Sr", "1a", 0, 0, 0.3633], ["Sr", "1b", "1/3", "2/3", 0.4965], ["Sr", "1b", "1/3", "2/3", 0.8619], ["Al", "1c", "2/3", "1/3", 0.4356], ["Al", "1c", "2/3", "1/3", 0.9308], ["Al", "3d", 0.4986, 0.5014, 0.1764], ["Al", "3d", 0.8361, 0.1639, 0.6833]], "relaxed_in": "r²SCAN", "before_relaxation": {"source": "a guess, made by putting other elements into a known structure and scaling its cell", "space_group": "P3m1", "cell": {"a": 5.887, "c": 9.397}, "sites": [["La", "1a", 0, 0, 0], ["Sr", "1a", 0, 0, 0.3789], ["Sr", "1b", "1/3", "2/3", 0.4976], ["Sr", "1b", "1/3", "2/3", 0.8594], ["Al", "1c", "2/3", "1/3", 0.4425], ["Al", "1c", "2/3", "1/3", 0.9358], ["Al", "3d", 0.4963, 0.5037, 0.1909], ["Al", "3d", 0.8372, 0.1628, 0.681]]}}, "values": {"formation_energy_eV_per_atom": -0.32, "energy_above_hull_meV_per_atom": 40, "cohesive_energy_eV_per_atom": 3.49, "band_gap_eV": 0.0, "states_at_fermi_level_per_eV_per_atom": 0.5, "unenhanced_sommerfeld_coefficient_mJ_per_K2_per_mol_of_atoms": 1.17, "density_g_per_cm3": 3.66, "volume_Å3_per_atom": 23.33, "magnetic_order": "none", "dimensions_of_bonding": 3, "is_polar": true, "nearest_neighbours_Å": {"Al–Al": 2.86, "La–Al": 3.36, "Sr–Al": 3.37}, "neighbours": {"La": "12 Al (6 at 3.36, 3 at 3.43 and 3 at 3.44 Å) and 4 Sr (1 at 3.46 and 3 at 3.61 Å)", "Sr1": "12 Al (6 at 3.41, 3 at 3.43 and 3 at 3.47 Å), 1 La at 3.46 Å and 3 Sr at 3.59 Å", "Sr2": "12 Al (9 at 3.41 and 3 at 3.48 Å) and 4 Sr (1 at 3.48 and 3 at 3.59 Å)", "Sr3": "12 Al (6 at 3.37 and 6 at 3.43 Å), 1 Sr at 3.48 Å and 3 La at 3.61 Å", "Al1": "6 Al (3 at 2.91 and 3 at 3.00 Å) and 6 Sr (3 at 3.41 and 3 at 3.43 Å) [icosahedron]", "Al2": "6 Al (3 at 2.89 and 3 at 2.91 Å), 3 Sr at 3.43 Å and 3 La at 3.43 Å [icosahedron]", "Al3": "6 Al (3 at 2.89, 2 at 2.94 and 1 at 3.00 Å), 2 La at 3.36 Å and 4 Sr (2 at 3.41, 1 at 3.43 and 1 at 3.48 Å) [icosahedron]", "Al4": "6 Al (2 at 2.86, 2 at 2.91 and 2 at 2.96 Å), 5 Sr (2 at 3.37, 2 at 3.41 and 1 at 3.47 Å) and 1 La at 3.44 Å [icosahedron]"}, "lowest_mixture_of_other_formulas": [{"formula": "SrAl2", "space_group": "Imma", "share_of_atoms": 0.75, "formation_energy_eV_per_atom": -0.3, "structure_is_from": "the Materials Project"}, {"formula": "LaAl2", "space_group": "Fd-3m", "share_of_atoms": 0.25, "formation_energy_eV_per_atom": -0.541, "structure_is_from": "the Materials Project"}], "energy_above_that_mixture_meV_per_atom": 40}, "notes_on_the_results": {"notes": ["Another structure of this formula, one from Alexandria in space group R3m, lies 26 meV per atom below the crystal. That structure has a formation energy of −0.346 eV per atom and 23.2 Å³ per atom, and is listed with 12 atoms in its primitive cell. On its own mesh of k-points, that structure's gap is zero in r²SCAN.", "No moments survive from a start with parallel spins."]}, "run_times": {"relaxation_and_ground_state": ["The learned potential PET-MAD, first guess at the structure, which DFT may not use (12 atoms): 17 s on 4 vCPUs (AMD EPYC).", "r²SCAN single point, 3 runs (12 atoms): from 21 s (144 k-points, light settings) to 40 s (144 k-points, spin-polarised, light settings) on 4 vCPUs (Intel Xeon), summing to 85 s.", "r²SCAN single point (12 atoms, 450 k-points): 7 s on 16 vCPUs (AMD EPYC).", "r²SCAN relaxation, 2 runs (12 atoms): 9 s (196 k-points, 4 steps) and 21 s (450 k-points, 5 steps) on 16 vCPUs.", "r²SCAN single point with band energies (12 atoms, 196 k-points, bands at 125 k-points): 8 s on 16 vCPUs (AMD EPYC).", "Together these used 19 vCPU-minutes."]}}